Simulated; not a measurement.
{"formula": "Ca4Y3ScSe8", "space_group": "R-3m", "property": "electric field gradients and quadrupole couplings", "method": {"name": "r²SCAN", "program": "dft", "known_error": "In our tests on 74 crystals, 83 quadrupole couplings of various elements lay typically 10% from the measured ones, and within 25% four times in five, though small ones can be far off."}, "notes": ["The gradients are for atoms at rest. Vzz is the tensor's principal value of largest size. A coupling is the size of eQVzz/h, for the isotope's tabulated quadrupole moment Q (Stone, IAEA, INDC(NDS)-0833, 2021). A site's number counts its element's sites in the structure's order."], "structure": {"cell": {"a": 8.147, "c": 20.302}, "sites": [["Ca", "3a", 0, 0, 0], ["Ca", "9e", 0.5, 0, 0], ["Y", "9d", 0.5, 0, 0.5], ["Sc", "3b", 0, 0, 0.5], ["Se", "6c", 0, 0, 0.249], ["Se", "18h", 0.1634, 0.8366, 0.5805]], "relaxed_in": "r²SCAN", "starting_structure": "a calculated one from the Alexandria database"}, "values": {"sites": {"Ca1": {"Vzz_1e21_V_per_m2": -0.15, "asymmetry": 0.0, "isotope": "43Ca", "quadrupole_coupling_size_MHz": 0.15, "highest_NQR_line_MHz": 0.032}, "Ca2": {"Vzz_1e21_V_per_m2": -0.2, "asymmetry": 0.54, "isotope": "43Ca", "quadrupole_coupling_size_MHz": 0.196, "highest_NQR_line_MHz": 0.041}, "Y": {"Vzz_1e21_V_per_m2": 0.28, "asymmetry": 0.57}, "Sc": {"Vzz_1e21_V_per_m2": -0.31, "asymmetry": 0.0, "Vzz_axis": "along c", "isotope": "45Sc", "quadrupole_coupling_size_MHz": 1.67, "highest_NQR_line_MHz": 0.357}, "Se1": {"Vzz_1e21_V_per_m2": 0.08, "asymmetry": 0.0}, "Se2": {"Vzz_1e21_V_per_m2": 2.34, "asymmetry": 0.05}}}, "ground_state": {"method": "r²SCAN", "program": "dft", "energy_above_hull_meV_per_atom": 30, "magnetic_order": "none"}, "notes_on_the_results": {"notes": ["At Ca1, Ca2, Y, Se1 and Se2, a coarser mesh of k-points may change the gradient by up to a quarter, or by 0.04 × 10²¹ V/m² where it is small."]}, "run_times": {"this_property": ["r²SCAN single point with electric field gradients, 2 runs (16 atoms): 12 s (6×6×6 k-mesh) and 22 s (8×8×8 k-mesh) on 16 vCPUs (Intel Xeon)."]}}